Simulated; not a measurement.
{"material": "amorphous SiO₂/largely crystalline HfO₂ with an oxide layer of 50% In and 50% Zr", "family": "dipole layers between amorphous silica and largely crystalline hafnia", "design": {"dopant": "Zr", "codopant": "In", "share": 50}, "added_cations_1e14_per_cm2": {"In": 3.63, "Zr": 3.63}, "method": "Learned potentials made this structure. NEP89 quenched the two films, and PET-MAD relaxed them, and then, with every mass set to 25 u, melted the middle of the stack at 5000 K, held it at 3200 K for 4.5 ps, cooled it to 1400 K in 9 ps and then to 100 K, and relaxed it. r²SCAN at 500 eV (PAW, Γ point, dipole correction) then relaxed it for up to 12 steps, towards 0.12 eV/Å. Atoms tagged 0 stayed where the potentials put them, and those tagged 2 moved as one body. The undoped stacks' and crystalline oxides' values were calculated beforehand in the DFT code, with the same PAW files. A threshold shift is the vacuum step of a blank, which is the same stack with a layer of HfO₂, less this stack's.", "check_against_measurements": "This method missed its check: for six elements, differences between mean shifts were 0.32 V off, where 0.25 was allowed and predicting no change gives 0.44. That supports a large change's direction, and not its size. The other quantities are unchecked. No measured shift was compared for In. No measured shift was compared for Zr.", "limits": "There is no silicon channel, gate metal or fixed charge, and the layer was put at the interface by hand. The potentials have no explicit long-range electrostatics. PET-MAD's energies favour large dipoles more than r²SCAN's do, so it probably exaggerates differences between layers. The slab's free faces can set its gap. The melt's height is fixed by an assumed volume for each oxide, which the added thickness mostly repeats.", "note": "This is one small glass. Its step scatters from glass to glass by 0.6 to 1.2 V, depending on the layer, so only the mean of many is a prediction. A state's shares are as the DFT code divides it among the atoms, and another division would give other shares.", "zero_of_the_shifts": "The blank only adds HfO₂ to HfO₂, which should shift nothing, yet its vacuum step lies 0.26 ± 0.05 V from that of the stack with no layer, for an unknown cause. So the zero of these shifts is unsure by about that much, and those from the blank were mostly more negative than the measured ones. This layer's mean shift is negative from the blank and positive from the stack with no layer, so the calculation doesn't show which way it moves a threshold.", "threshold_shift_of_all_cells_V": {"mean": -0.121, "standard_error": 0.066, "cells": 128, "mean_from_the_stack_with_no_layer": 0.144}, "r2SCAN": {"vacuum_step_hafnia_less_silica_eV": -0.644, "slab_gap_eV": 3.572, "highest_filled_state_shares": {"Si": 0.0, "O": 0.95, "Hf": 0.04, "In": 0.0, "Zr": 0.0}, "lowest_empty_state_shares": {"Si": 0.03, "O": 0.54, "Hf": 0.15, "In": 0.25, "Zr": 0.02}, "threshold_shift_V": -0.836, "largest_force_left_eV_per_angstrom": 0.111, "dopants": {"In": {"effective_coordination_number": 5.14, "oxygen_bond_angstrom": 2.145, "share_of_its_oxygens_on_Si": 0.26, "share_of_its_oxygens_on_Hf": 0.74}, "Zr": {"effective_coordination_number": 5.4, "oxygen_bond_angstrom": 2.084, "share_of_its_oxygens_on_Si": 0.19, "share_of_its_oxygens_on_Hf": 0.71}}, "Si_O_Si_bridges": 44, "oxygens_on_one_Si": 8, "O_O_bonds": 0}, "structure_from_the_learned_potentials": {"cell_angstrom": [10.5, 10.5, 29.0], "elements": "Si O Si O O O O O O Si O O Si O O O Si O O O Si O O O Si O O O O O Si O Si Si Si Si Si Si O O O O O Si Si O O O Si O O Si O Si Si O O Si O Si O O O O Si O O O O O Si O O Hf O O O O O O O O Hf Hf O Hf O O Hf O O O O O O O O O Hf Hf Hf Hf Hf Hf Hf O Hf O O O O O Hf Hf Hf Hf O O O Hf O O O Hf O O O Hf O O O O O Hf Hf O O O O Hf O Hf O O O O In O O Zr O O In O Zr O Zr In O In O O O Zr O O", "tags": "0010100110000100011111110000010100001110001101101101011001100100011011102112212211121121212121122212121112211112112122112222112222121221121212211111111111111111111111", "positions_angstrom": [[4.132, 8.754, 5.961], [2.688, 8.373, 5.259], [7.636, 8.227, 14.212], [7.721, 10.191, 6.322], [9.724, 6.019, 11.637], [3.812, 10.216, 6.568], [1.936, 1.716, 6.079], [4.045, 2.721, 10.281], [2.295, 9.462, 11.964], [5.612, 3.394, 6.672], [0.353, 2.418, 8.169], [10.269, 0.332, 6.675], [8.254, 7.881, 8.496], [9.635, 2.64, 10.368], [8.756, 3.938, 7.931], [3.432, 5.638, 8.379], [9.342, 2.672, 8.762], [1.699, 1.807, 10.643], [3.762, 4.492, 15.168], [6.619, 2.525, 10.634], [3.598, 9.175, 11.048], [5.35, 4.869, 10.521], [7.966, 2.235, 13.009], [1.338, 6.34, 9.979], [0.407, 1.832, 6.63], [3.043, 1.366, 8.348], [9.001, 9.326, 8.479], [4.945, 4.82, 6.249], [0.233, 7.231, 5.58], [3.82, 0.077, 10.299], [9.237, 6.753, 6.019], [3.364, 7.93, 9.993], [8.638, 3.799, 6.304], [2.546, 6.866, 9.004], [3.883, 5.871, 6.824], [1.753, 7.31, 6.106], [0.675, 6.857, 11.349], [6.559, 2.262, 12.266], [10.496, 0.533, 11.978], [9.83, 2.774, 5.803], [2.514, 5.866, 5.929], [5.71, 3.415, 8.277], [0.394, 3.183, 12.591], [0.723, 9.616, 12.288], [7.04, 8.724, 6.103], [7.326, 5.553, 11.937], [0.628, 9.237, 13.856], [8.46, 1.379, 8.284], [5.449, 3.38, 9.866], [0.148, 8.389, 11.334], [4.424, 7.41, 6.849], [8.22, 6.8, 11.521], [5.634, 8.903, 5.298], [5.773, 5.052, 12.084], [0.286, 2.057, 11.406], [9.16, 6.843, 7.642], [8.917, 5.226, 5.591], [3.106, 1.478, 9.931], [8.037, 7.359, 10.019], [3.354, 1.25, 6.78], [6.888, 8.104, 7.624], [1.42, 6.345, 12.688], [7.098, 3.296, 6.007], [4.581, 2.198, 6.268], [8.854, 0.055, 7.434], [3.776, 7.617, 15.204], [5.666, 0.952, 12.602], [1.863, 7.658, 7.726], [7.012, 6.91, 14.933], [6.061, 4.811, 16.345], [5.268, 10.056, 13.321], [8.114, 7.74, 5.356], [9.056, 1.509, 23.687], [6.814, 1.63, 18.269], [5.304, 1.236, 19.573], [6.247, 1.506, 23.737], [9.057, 5.011, 23.684], [4.83, 9.567, 17.626], [1.317, 3.257, 21.925], [3.813, 8.507, 23.688], [6.375, 2.015, 16.187], [5.201, 5.062, 19.901], [1.3, 8.376, 18.364], [10.352, 10.256, 23.314], [10.481, 6.696, 17.792], [4.047, 3.313, 19.69], [3.808, 1.514, 23.683], [1.64, 8.739, 16.266], [7.685, 1.508, 22.214], [2.746, 1.633, 19.951], [3.848, 6.756, 21.728], [4.128, 10.311, 14.434], [9.063, 8.509, 23.688], [5.758, 3.598, 12.833], [5.494, 3.284, 18.261], [3.804, 5.011, 23.688], [6.246, 5.007, 23.738], [3.842, 3.264, 21.728], [6.589, 5.062, 18.389], [5.102, 6.758, 23.314], [3.341, 10.046, 16.247], [2.436, 5.009, 22.212], [10.309, 4.877, 13.414], [9.265, 6.686, 19.6], [3.997, 6.751, 19.628], [6.568, 3.258, 21.924], [10.354, 6.758, 23.309], [0.377, 3.304, 17.912], [10.383, 4.993, 19.843], [3.722, 1.421, 16.91], [8.054, 1.509, 20.013], [9.094, 3.256, 21.73], [9.496, 3.145, 19.516], [1.714, 1.741, 17.973], [7.684, 5.008, 22.214], [3.965, 10.211, 19.58], [9.096, 10.256, 21.73], [0.998, 5.008, 23.735], [7.89, 8.435, 19.993], [9.237, 10.171, 19.492], [0.997, 1.507, 23.741], [6.254, 8.509, 23.739], [6.571, 10.257, 21.922], [5.097, 3.258, 23.312], [8.041, 3.33, 18.122], [2.356, 10.181, 18.294], [6.572, 6.759, 21.927], [5.104, 10.256, 23.312], [1.321, 10.258, 21.926], [3.847, 10.254, 21.731], [7.858, 5.147, 20.05], [9.097, 6.759, 21.728], [2.722, 4.965, 20.112], [2.44, 8.509, 22.214], [2.433, 1.508, 22.214], [5.38, 6.762, 18.058], [2.602, 6.77, 18.139], [1.323, 6.76, 21.92], [0.024, 1.302, 19.323], [10.348, 3.256, 23.314], [10.154, 9.626, 17.714], [7.689, 8.508, 22.215], [1.004, 8.506, 23.737], [2.669, 8.452, 20.077], [8.179, 7.909, 12.685], [7.915, 6.725, 17.895], [7.997, 2.621, 15.038], [9.215, 1.126, 15.605], [10.431, 8.422, 19.878], [6.478, 8.468, 18.41], [8.89, 8.488, 15.236], [4.97, 6.066, 12.999], [1.829, 7.468, 14.581], [0.374, 6.033, 14.988], [5.004, 6.077, 15.019], [1.456, 0.828, 16.158], [10.341, 10.122, 15.754], [1.412, 5.068, 18.334], [5.21, 8.541, 19.946], [9.066, 6.441, 16.102], [8.89, 4.524, 14.756], [2.965, 3.541, 17.914], [4.81, 9.008, 12.12], [4.604, 3.187, 16.363], [7.592, 10.248, 18.124], [6.585, 9.434, 14.066]]}, "structure_after_r2SCAN": {"cell_angstrom": [10.5, 10.5, 29.0], "elements": "Si O Si O O O O O O Si O O Si O O O Si O O O Si O O O Si O O O O O Si O Si Si Si Si Si Si O O O O O Si Si O O O Si O O Si O Si Si O O Si O Si O O O O Si O O O O O Si O O Hf O O O O O O O O Hf Hf O Hf O O Hf O O O O O O O O O Hf Hf Hf Hf Hf Hf Hf O Hf O O O O O Hf Hf Hf Hf O O O Hf O O O Hf O O O Hf O O O O O Hf Hf O O O O Hf O Hf O O O O In O O Zr O O In O Zr O Zr In O In O O O Zr O O", "tags": "0010100110000100011111110000010100001110001101101101011001100100011011102112212211121121212121122212121112211112112122112222112222121221121212211111111111111111111111", "positions_angstrom": [[4.132, 8.754, 5.961], [2.688, 8.373, 5.259], [7.493, 8.134, 14.08], [7.721, 10.191, 6.322], [9.621, 5.931, 11.502], [3.812, 10.216, 6.568], [1.936, 1.716, 6.079], [4.117, 2.619, 10.305], [2.239, 9.353, 11.886], [5.612, 3.394, 6.672], [0.353, 2.418, 8.169], [10.269, 0.332, 6.675], [8.254, 7.881, 8.496], [9.654, 2.65, 10.358], [8.756, 3.938, 7.931], [3.432, 5.638, 8.379], [9.342, 2.672, 8.762], [1.72, 1.766, 10.611], [3.579, 4.504, 15.101], [6.709, 2.626, 10.581], [3.579, 9.123, 11.017], [5.231, 4.856, 10.526], [8.015, 2.371, 12.968], [1.288, 6.245, 9.841], [0.407, 1.832, 6.63], [3.043, 1.366, 8.348], [9.001, 9.326, 8.479], [4.945, 4.82, 6.249], [0.233, 7.231, 5.58], [3.788, 0.009, 10.253], [9.237, 6.753, 6.019], [3.369, 7.871, 9.985], [8.638, 3.799, 6.304], [2.546, 6.866, 9.004], [3.883, 5.871, 6.824], [1.753, 7.31, 6.106], [0.563, 6.756, 11.173], [6.632, 2.28, 12.198], [10.442, 0.425, 11.774], [9.83, 2.774, 5.803], [2.514, 5.866, 5.929], [5.71, 3.415, 8.277], [0.456, 3.016, 12.583], [0.639, 9.493, 12.076], [7.04, 8.724, 6.103], [7.219, 5.467, 11.914], [0.428, 9.043, 13.593], [8.46, 1.379, 8.284], [5.454, 3.386, 9.862], [0.096, 8.3, 11.071], [4.424, 7.41, 6.849], [8.107, 6.693, 11.446], [5.634, 8.903, 5.298], [5.654, 4.988, 12.099], [0.295, 1.972, 11.344], [9.16, 6.843, 7.642], [8.917, 5.226, 5.591], [3.128, 1.436, 9.925], [7.946, 7.292, 9.964], [3.354, 1.25, 6.78], [6.888, 8.104, 7.624], [1.335, 6.233, 12.483], [7.098, 3.296, 6.007], [4.581, 2.198, 6.268], [8.854, 0.055, 7.434], [3.729, 7.738, 14.967], [5.85, 0.875, 12.391], [1.863, 7.658, 7.726], [6.834, 6.86, 14.818], [6.089, 4.416, 15.847], [5.293, 10.069, 13.166], [8.114, 7.74, 5.356], [8.892, 1.2, 23.208], [6.593, 1.272, 17.796], [5.141, 0.969, 19.166], [6.083, 1.197, 23.258], [8.893, 4.702, 23.205], [4.749, 9.359, 17.214], [1.153, 2.948, 21.446], [3.648, 8.198, 23.209], [6.164, 1.672, 15.772], [5.065, 4.813, 19.374], [1.151, 8.13, 17.969], [10.187, 9.947, 22.834], [10.344, 6.476, 17.42], [3.88, 3.022, 19.222], [3.643, 1.205, 23.204], [1.465, 8.533, 15.907], [7.521, 1.199, 21.735], [2.595, 1.347, 19.498], [3.684, 6.448, 21.249], [4.067, 10.436, 14.133], [8.899, 8.2, 23.208], [5.657, 3.496, 12.781], [5.33, 2.996, 17.8], [3.64, 4.702, 23.209], [6.082, 4.698, 23.259], [3.678, 2.955, 21.249], [6.477, 4.739, 17.908], [4.937, 6.449, 22.835], [3.223, 9.797, 15.844], [2.272, 4.7, 21.733], [10.266, 4.718, 13.254], [9.134, 6.403, 19.183], [3.836, 6.449, 19.131], [6.403, 2.949, 21.445], [10.19, 6.449, 22.83], [0.193, 3.022, 17.436], [10.253, 4.706, 19.364], [3.597, 1.174, 16.608], [7.867, 1.249, 19.512], [8.929, 2.948, 21.251], [9.31, 2.884, 19.033], [1.553, 1.47, 17.566], [7.52, 4.699, 21.734], [3.842, 9.92, 19.124], [8.932, 9.947, 21.251], [0.834, 4.699, 23.256], [7.723, 8.137, 19.538], [9.074, 9.913, 19.064], [0.833, 1.198, 23.262], [6.09, 8.2, 23.26], [6.407, 9.948, 21.443], [4.933, 2.949, 22.832], [7.883, 3.004, 17.53], [2.24, 9.91, 17.866], [6.408, 6.45, 21.448], [4.94, 9.947, 22.833], [1.156, 9.949, 21.446], [3.683, 9.946, 21.252], [7.745, 4.737, 19.554], [8.933, 6.45, 21.248], [2.573, 4.684, 19.633], [2.276, 8.2, 21.735], [2.269, 1.199, 21.735], [5.197, 6.444, 17.389], [2.449, 6.503, 17.655], [1.159, 6.451, 21.441], [-0.14, 1.061, 18.941], [10.183, 2.948, 22.835], [10.06, 9.438, 17.352], [7.525, 8.199, 21.736], [0.84, 8.197, 23.258], [2.526, 8.153, 19.611], [8.046, 7.841, 12.56], [7.765, 6.43, 17.526], [7.877, 2.65, 15.062], [9.068, 1.02, 15.414], [10.266, 8.15, 19.473], [6.358, 8.16, 17.927], [8.8, 8.321, 15.04], [4.839, 5.978, 13.017], [1.805, 7.264, 14.318], [0.452, 5.762, 14.803], [4.87, 6.022, 15.068], [1.366, 0.61, 15.728], [10.184, 9.994, 15.405], [1.261, 4.786, 17.818], [5.06, 8.174, 19.434], [9.01, 6.298, 15.78], [8.819, 4.509, 14.583], [2.778, 3.262, 17.481], [4.826, 8.958, 12.028], [4.441, 2.891, 15.922], [7.443, 9.923, 17.681], [6.526, 9.407, 14.002]]}, "run_times": ["melt and quench of 2 cells with the learned potential PET-MAD, 64 runs (166 atoms): 2,356 to 4,833 s each on 4 vCPUs (AMD EPYC, Intel Xeon).", "r²SCAN relaxation, 128 runs (166 atoms): 92 to 1,070 s each on 16 vCPUs (AMD EPYC, Intel Xeon).", "HSE06 single point, 4 runs (166 atoms): 469 to 972 s each on 16 vCPUs (AMD EPYC, Intel Xeon)."]}